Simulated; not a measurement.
{"property": "capture of carriers at a defect's level", "host": "β-Ga₂O₃", "formula": "Ga2O3", "space_group": "C2/m", "defect": "N on a site of O next to a vacancy of O", "symbol": "N_O–v_O", "level": "(0/-1)", "lies_on": "site 1 of O's 3 kinds (3 Ga at a mean 1.91 Å in the crystal) and site 2 of O's 3 kinds (4 Ga at a mean 2.01 Å in the crystal)", "method": "Every value is calculated by DFT, and not measured, in our plane-wave PAW DFT code. Each is under its method's name: the screened hybrid HSE06; DD-r²SCAN, which is r²SCAN with a share of 1/ε∞ = 0.265 of unscreened exact exchange; the middle-range hybrid HISS; or plain r²SCAN, whose gap is too narrow. The cell has 170 sites, on r²SCAN's lattice, with one mean-value k-point and smooth cutoffs centred on 510 eV (HSE06 and HISS) and 540 eV (DD-r²SCAN and r²SCAN). Each charge's start came from a search of many sites, shapes and spins in r²SCAN and HSE06, on an earlier build. HSE06 relaxed those starts. To find two states that a downhill path joins, one charge's structure is then given the other charge and relaxed. Each method relaxed both states at those spins, and followed each along the line through the minima, with closed shells kept unpolarised. Lower electronic states were searched for at both minima's structures, and not at the other points. The points take a looser SCF tolerance than the default, which moved a test's energy by under 0.2 meV. Where the carrier leaves its orbital on the defect, the difference of the two curves is extended as a straight line. Levels have Kumagai and Oba's correction (Phys. Rev. B 89, 195205), and count from that method's own band edges. The ions beyond the cell are added, as a second vibration that a point charge displaces, to the relaxation energies, Huang–Rhys factors, light, barriers and cross-sections. Cross-sections follow Alkauskas, Yan and Van de Walle (Phys. Rev. B 90, 075202), on each method's anharmonic curves. All take HSE06's electron–phonon coupling with the bands within 26 meV of the edge, uncorrected for the cell's charge, and a point charge's Sommerfeld factor at HSE06's harmonic mean mass. That analysis is by our own code. There is no spin–orbit coupling, dispersion term, vibrational entropy or narrowing of the gap by vibrations.", "lab_check": {"result": "This kind missed most of the marks that were set before it was compared with measurements. Only its levels passed. The figures are HSE06's, mostly for Si, Ge and GaN, and no gate oxide or silicon nitride was checked.", "levels": "Passed in HSE06 and DD-r²SCAN, and missed in the other two. 55 of 57 were found, and missed by 0.13 eV on average (10% of the gap), and by up to 0.67. DD-r²SCAN's missed by 0.13, HISS's by 0.18 and r²SCAN's by 0.28. Differences within a host missed by 0.14 eV, which is 90% of their mean size, though those over 0.2 eV had the right sign in 93% of pairs. The only three in oxides (Ga₂O₃ and ZnO) were all about 0.4 eV too shallow (34 to 71% of their depth). HSE06's gaps of GaN and AlN are 8% too narrow, and the other hybrids' 5 to 16% too wide. Oxides' gaps may be further off.", "relaxation_energies": "Missed. 20 were too large by 0.17 eV on average (53% of the measured mean), as an offset and not a factor, and the other hybrids' were larger still. In GaN about 0.07 eV of that comes from how the measured ones are defined. Changes within a host were good to 28%, and those over 0.1 eV had the right sign in 96% of pairs. Ten phonon energies were 37% too low, largely as they leave out the ions beyond the cell.", "light": "Missed. All 16 energies were too low, by 0.45 eV on average (17%; DD-r²SCAN's missed by 12% and HISS's by 11%) and by up to 1.3 in ZnO, though changes over 0.2 eV within a host all had the right sign. Ten widths in GaN were within 11% on average, but their order was unreliable.", "cross_sections": "Missed badly. 30 of 44 got a value. The 16 that release under three times their relaxation energy were off by a median factor of 10, and by up to 10⁵. The other 14 were off by a median factor of about 6,000, and by up to 10¹⁰ or more, nearly all too low, as were all 7 at attractive centres.", "barriers": "Missed. The cross-sections' own had a value for only 11, which missed by 0.02 eV on average, or as much as their size. Of the 16 classical barriers on the curves, 8 were under 0.1 eV, and the rest were 0.12 to 2.3 eV. So a high barrier or a small cross-section here doesn't show that the real capture is slow."}, "known_error": "A random sample, of 69 levels of 25 defects, was repeated in HSE06 in a cell about twice as large, at one k-point. In gaps over 2 eV the levels moved by 0.3% of the gap on average, the relaxation energies by 1.5% of their mean and the barriers by 5% of theirs. In narrower gaps those were 1.3%, 7% and 27%, the last mostly in a few cases. Cross-sections typically moved under twofold, but at worst by over 10⁵ (in Ge). By the later, fuller set of those repeats, about one in nine distances between the minima, and one in seven Huang–Rhys factors, moved by 10% or more. Searching 26 crossings in all coordinates changed their barriers by about 20% of their mean, and lowered 5 by over 0.1 eV. In a small cell, VASP's HSE06 repeated 172 sums of the two relaxation energies to 0.3% of their mean in the wider gaps, and to 0.5% in the narrower. In one more it ended in another electronic state, and was 55% higher. A barrier that rests on an extended curve is rough. Searching 61 defects again, with three times the random moves, found a lower state at 7 of their 183 stable charges (4%).", "definitions": "Q is the mass-weighted distance along the straight line from the higher charge's minimum (x = 0) to the lower's (x = 1). A charge's relaxation energy is its energy at the other's structure above its own minimum. Its phonon energy is from the cell's curvature along Q about that minimum, and its Huang–Rhys factor counts the phonons in its relaxation. A barrier on the curves is the least classical energy at which the two states meet, with the carrier at its band's edge. Tunnelling or a crossing off the line can make a real activation energy far lower, and a repulsive centre's field adds to it. Marcus's is (released − λ)²/4λ, for the mean relaxation energy λ, where the two are within twofold. A capture is inverted if it releases more than the final charge's relaxation energy. Light's energies are vertical ones, between the level and that band's edge. They're given where they lie in the gap and both charges keep the carrier on the defect, and don't show that it glows. A width is at half height, for a Gaussian. It takes one vibration along the line for all those in the cell, and so is narrower than they would give wherever soft and stiff ones both take part. A cross-section is for direct capture by many phonons alone, into one final structure, and is the coefficient over √(3kT/m), with the density-of-states mass. It leaves out capture through excited or hydrogen-like states, other vibrations, Auger capture and light, so a real one can be far larger. The carrier is taken to be in its band, though many oxides trap holes by themselves. A host's atom between the sites, with an empty site beside it, has sometimes just swung aside by about 1 Å, with its bonds whole. A small v is a vacancy.", "notes_with_values_in_HSE06_unless_they_name_another_method": ["In this host HSE06 traps a hole with no defect, about 0.24 eV from its band's edge. So a defect binds one only by as much as its level is deeper than that.", "Some of these results are doubtful; see the notes after them."], "band_gap_eV": {"HSE06": 4.21, "DD-r²SCAN": 5.54, "HISS": 5.39, "r²SCAN": 3.02}, "level_above_valence_band_eV": {"HSE06": 3.31, "DD-r²SCAN": 4.17, "HISS": 4.11, "r²SCAN": 2.42}, "distance_between_the_minima_u½Å": {"HSE06": 3.57, "DD-r²SCAN": 3.57, "HISS": 3.65, "r²SCAN": 3.48}, "longest_move_of_an_atom_Å": {"HSE06": 0.33, "DD-r²SCAN": 0.33, "HISS": 0.34, "r²SCAN": 0.32}, "part_of_each_relaxation_energy_from_ions_beyond_the_cell_eV": 0.3, "states": [{"charge": 0, "net_spin_μB": 1, "structure_in_HSE06": "One N lies on a 4-fold site of O, with 4 Ga at 1.91 to 1.98 Å. A 3-fold site of O is empty, 2.46 Å from the N.", "relaxation_energy_eV": {"HSE06": 1.25, "DD-r²SCAN": 1.33, "HISS": 1.4, "r²SCAN": 1.14}, "phonon_energy_meV": {"HSE06": 25, "DD-r²SCAN": 26, "HISS": 26, "r²SCAN": 24}, "Huang_Rhys_factor": {"HSE06": 42.0, "DD-r²SCAN": 44.0, "HISS": 46.0, "r²SCAN": 39.0}}, {"charge": -1, "net_spin_μB": 0, "structure_in_HSE06": "One N lies on a 4-fold site of O, with 4 Ga at 1.89 to 1.96 Å. A 3-fold site of O is empty, 2.48 Å from the N.", "relaxation_energy_eV": {"HSE06": 1.11, "DD-r²SCAN": 1.2, "HISS": 1.27, "r²SCAN": 0.99}, "phonon_energy_meV": {"HSE06": 25, "DD-r²SCAN": 26, "HISS": 26, "r²SCAN": 25}, "Huang_Rhys_factor": {"HSE06": 36.0, "DD-r²SCAN": 38.0, "HISS": 41.0, "r²SCAN": 32.0}}], "electron_capture": {"reaction": "N_O–v_O(0) + e⁻ → N_O–v_O(-1)", "centre": "neutral", "energy_released_eV": {"HSE06": 0.9, "DD-r²SCAN": 1.37, "HISS": 1.28, "r²SCAN": 0.6}, "barrier_on_the_curves_eV": {"HSE06": 0.01, "DD-r²SCAN": 0.01, "HISS": 0.0, "r²SCAN": 0.05}, "Marcus's_barrier_eV": {"HSE06": 0.02, "DD-r²SCAN": 0.0, "HISS": 0.0, "r²SCAN": 0.05}, "emitted_light_eV": {"DD-r²SCAN": 0.17}, "absorbed_light_that_frees_the_carrier_eV": {"HSE06": 2.15, "DD-r²SCAN": 2.7, "HISS": 2.68, "r²SCAN": 1.74}, "doubts_on_the_cross_section": "A value over 1.6e-13 cm² passes what s-wave scattering allows at 300 K, so it only shows that the capture is very fast.", "direct_multiphonon_cross_section_at_300_K_cm²": {"HSE06": 1.8e-13, "DD-r²SCAN": 2.6e-13, "HISS": 3e-13, "r²SCAN": 5e-14}, "its_range_among_the_hybrids_in_decades": 0.2, "in_HSE06": {"coupling_eV_per_u½Å": 0.14, "coupling_taken_at": "N_O–v_O(-1)", "Sommerfeld_factor_at_300_K": 1.0, "coefficient_at_300_K_cm³_per_s": 4.1e-06, "cross_section_cm²": {"150 K": 2.8e-13, "450 K": 1.4e-13}, "its_activation_energy_near_300_K_eV": -0.02}}, "hole_capture": {"reaction": "N_O–v_O(-1) + h⁺ → N_O–v_O(0)", "centre": "attractive", "energy_released_eV": {"HSE06": 3.31, "DD-r²SCAN": 4.17, "HISS": 4.11, "r²SCAN": 2.42}, "barrier_rests_on_an_extended_curve_in": "DD-r²SCAN and HISS", "Marcus's_barrier_eV": {"HSE06": 0.96, "DD-r²SCAN": 1.67, "HISS": 1.44, "r²SCAN": 0.43}, "emitted_light_eV": {"HSE06": 2.06, "DD-r²SCAN": 2.84, "HISS": 2.71, "r²SCAN": 1.28}, "its_width_at_0_K_eV": {"HSE06": 0.51, "DD-r²SCAN": 0.53, "HISS": 0.54, "r²SCAN": 0.49}, "absorbed_light_that_frees_the_carrier_eV": {"DD-r²SCAN": 5.37, "HISS": 5.38}, "doubts_on_the_cross_section": "An attractive centre often captures much faster through its hydrogen-like states.", "direct_multiphonon_cross_section_at_300_K_cm²": {"HSE06": 1.7e-22, "DD-r²SCAN": "under 1e-24", "HISS": "under 1e-24", "r²SCAN": 2.7e-17}, "in_HSE06": {"coupling_eV_per_u½Å": 0.02, "coupling_taken_at": "N_O–v_O(0)", "Sommerfeld_factor_at_300_K": 28.0, "coefficient_at_300_K_cm³_per_s": 1e-15, "cross_section_cm²": {"150 K": 7.3e-24, "450 K": 3.8e-21}, "its_activation_energy_near_300_K_eV": 0.17}}, "agreement_between_methods": {"the_level_lies": {"in the gap's upper half": "HSE06, DD-r²SCAN, HISS and r²SCAN"}, "the_lower_barrier_on_the_curves_is": {"the electron's": "HSE06, DD-r²SCAN, HISS and r²SCAN"}, "the_electron's_capture_is": {"not inverted": "HSE06 and r²SCAN", "inverted": "DD-r²SCAN and HISS"}, "the_hole's_capture_is": {"inverted": "HSE06, DD-r²SCAN, HISS and r²SCAN"}, "range_of_λ_among_the_hybrids_as_percent_of_its_mean": 12}, "atoms_in_HSE06": {"orbital_that_takes_the_carrier": "By Löwdin's projections at x = 0.5 and one k-point, which can make like atoms differ, it has 42% on Ga1 (mostly p), 6% on Ga4 (mostly p), 6% on Ga3 (mostly p), 5% on O2 (mostly p) and 5% on O1 (mostly p), and 5% on the half of the atoms that is furthest from the defect.", "bonds_and_near_distances_that_change_most_Å_from_0_to_-1": ["Ga4–Ga1 3.501 → 3.069", "Ga1–Ga3 3.505 → 3.080", "Ga4–Ga3 3.247 → 3.074", "Ga1–O5 1.882 → 2.046", "Ga4–O3 1.947 → 2.051", "O4–Ga3 1.947 → 2.045", "O2–Ga1 1.848 → 1.939", "Ga1–O1 1.848 → 1.938", "Ga6–O5 2.009 → 1.977"], "shortest_distances_between_a_vacancy's_neighbours_Å": ["Ga–Ga 3.25 → 3.07 (3.04 in the perfect crystal)", "Ga–Ga 3.50 → 3.07 (3.30 in the perfect crystal)", "Ga–Ga 3.51 → 3.08 (3.30 in the perfect crystal)"], "columns": "atom | place at x = 0, in Å from the defect's middle | move to x = 1, in Å | moments at x = 0 and 1, in μB | Bader charges likewise", "nearest_atoms": ["N1 | -0.24 0.00 1.21 | 0.00 0.00 0.02 | 0.03 0.00 | -1.64 -1.64", "Ga1 | -0.19 0.00 -2.96 | 0.05 0.00 0.32 | 0.45 0.00 | 1.39 0.95", "Ga2 | -1.57 0.00 2.58 | 0.00 -0.01 -0.01 | 0.01 0.00 | 1.90 1.89", "Ga3 | -0.18 1.62 0.15 | 0.03 -0.09 -0.12 | 0.06 0.00 | 1.91 1.85", "Ga4 | -0.18 -1.62 0.15 | 0.03 0.09 -0.12 | 0.06 0.00 | 1.91 1.85", "O1 | -1.21 1.50 -3.27 | 0.00 -0.03 -0.01 | 0.06 0.00 | -1.32 -1.34", "O2 | -1.22 -1.51 -3.27 | 0.00 0.03 0.00 | 0.06 0.00 | -1.32 -1.34", "O3 | -0.29 -3.10 1.41 | 0.01 0.02 -0.04 | 0.00 0.00 | -1.35 -1.35", "O4 | -0.29 3.10 1.41 | 0.01 -0.03 -0.04 | 0.00 0.00 | -1.35 -1.35", "Ga6 | 3.01 0.00 -3.61 | -0.03 0.00 0.01 | 0.01 0.00 | 2.05 2.04"]}, "curves_in_HSE06": {"columns": "x | Q in u½Å | the cell's energy in eV above its own minimum, of N_O–v_O(0) | of N_O–v_O(-1). Brackets mark a point that the curve leaves out, as one charge's electrons are changing their state there or before it, and a dash one that wasn't obtained.", "points": ["-1.93 | -6.88 | 2.472 | –", "-1.29 | -4.59 | 1.334 | (2.821)", "-0.81 | -2.90 | 0.582 | (2.072)", "-0.38 | -1.37 | 0.135 | (1.396)", "0.00 | 0.00 | 0.000 | 0.817", "0.25 | 0.89 | 0.059 | 0.489", "0.50 | 1.78 | 0.238 | 0.229", "0.75 | 2.68 | 0.536 | 0.060", "1.00 | 3.57 | 0.953 | 0.000", "1.39 | 4.95 | 1.819 | 0.156", "1.75 | 6.26 | 2.858 | 0.616", "2.12 | 7.56 | (4.073) | 1.418", "2.49 | 8.87 | – | 2.627"]}, "host_crystal": {"primitive_cell_Å": ["0.0000 3.0398 0.0000", "-1.3888 0.0000 5.6410", "6.1283 -1.5199 0.0022"], "supercell_matrix": [[-2, -2, -1], [-4, 1, 0], [1, -1, -2]], "nearest_image_Å": 12.6, "means_over_directions_in_r²SCAN": {"optical_permittivity": 3.78, "static_permittivity": 11.0, "mean_longitudinal_optical_phonon_meV": 80}, "masses_of_one_band_and_valley_in_HSE06": {"electron": {"density_of_states": 0.27, "harmonic_mean": 0.27}, "hole": {"density_of_states": 3.7, "harmonic_mean": 3.6}}}, "notes_on_the_results": {"notes_with_values_in_HSE06_unless_they_name_another_method": ["N_O–v_O(0) is never the lowest charge (a negative U), by at least 0.33 eV: +1 and -1 are equal at 3.21 eV from the valence band's edge, though their lowest states and its own aren't all on one kind of site.", "This N_O–v_O(-1) lies 0.43 eV above the lowest that was found at that charge, which lies on site 2 of O's 3 kinds (4 Ga at a mean 2.01 Å in the crystal) and site 3 of O's 3 kinds (3 Ga at a mean 1.87 Å in the crystal). The level between the two charges' lowest states, which needs a change of site, is at 2.88 eV from the valence band's edge."]}, "run_times": ["HSE06 relaxation and search for lower electronic states in our DFT code, 4 runs (169 atoms): 22 to 32 s each on one H100.", "HSE06 in our DFT code: both charges' relaxations, the points of both curves, and the searches for lower electronic states (169 atoms): 182 s on one H100.", "HSE06 relaxation of the perfect supercell, and band edges in the primitive cell, in our DFT code (170 atoms): 19 s on one H200.", "HSE06 electron–phonon couplings with the band edges in our DFT code (169 atoms): 165 s on one H100.", "DD-r²SCAN in our DFT code: both charges' relaxations, the points of both curves, and the searches for lower electronic states (169 atoms): 271 s on one H100.", "DD-r²SCAN relaxation of the perfect supercell, and band edges in the primitive cell, in our DFT code (170 atoms): 17 s on one H200.", "HISS in our DFT code: both charges' relaxations, the points of both curves, and the searches for lower electronic states (169 atoms): 301 s on one H100.", "HISS relaxation of the perfect supercell, and band edges in the primitive cell, in our DFT code (170 atoms): 51 s on one H200.", "r²SCAN in our DFT code: both charges' relaxations, the points of both curves, and the searches for lower electronic states (169 atoms): 990 s on 32 vCPUs (AMD EPYC 9755).", "r²SCAN relaxation of the perfect supercell, and band edges in the primitive cell, in our DFT code (170 atoms): 20 s on 32 vCPUs (AMD EPYC)."]}